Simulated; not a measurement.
{"formula": "AgAlO2", "space_group": "R-3m", "property": "core-level binding energy in X-ray photoemission", "of": {"line": "O 1s"}, "method": {"name": "HSE06 without the valence electrons' spin–orbit coupling, with a core electron taken out of one atom in a supercell of 64 atoms, and the valence electrons relaxed (ΔSCF)", "program": "dft", "known_error": "In our tests without moments, this calculation in HSE06 missed 25 measured lines of B to Ti by 0.45 eV on average, mostly on the low side."}, "notes": ["The hole leaves the supercell charged. The DFT code adds 0.44 eV for its periodic images, with the electrons' permittivity of 5.0 to 5.5 that it gives in r²SCAN.", "Counted from the valence band's top, an energy tells as much of that top as of the atom's charge, and a spectrum that is counted from the Fermi level would lie higher.", "The energies are the calculation's own, with no measured line to set their scale. In the supercell, the DFT code's search for a lower state of the electrons was off. Satellites, vibrations and surfaces are left out.", "The remaining notes are on the crystal's structure and ground state.", "r²SCAN puts Cu's and Ag's filled d levels too high, so such a compound's gap is typically 0.8 to 1.5 eV too narrow, and can close."], "values": {"binding_energy_from_the_valence_band_top_eV": 527.94, "counted_from": "the valence band's top"}, "structure": {"cell": {"a": 2.88, "c": 18.39}, "sites": [["Ag", "3a", 0, 0, 0], ["Al", "3b", 0, 0, 0.5], ["O", "6c", 0, 0, 0.1148]], "relaxed_in": "r²SCAN", "starting_structure": "a calculated one from the Materials Cloud three-dimensional crystals database, as copied in the data set Massive Atomic Diversity"}, "ground_state": {"method": "r²SCAN", "program": "dft", "energy_above_hull_meV_per_atom": 0, "magnetic_order": "none"}, "notes_on_the_results": {"notes": ["The same calculation in plain r²SCAN gives 529.29 eV. Part of that difference is the core's own, and alike in all of the element's crystals."]}, "run_times": {"this_property": ["HSE06 single point (4 atoms, 432 k-points): 8 s on 16 vCPUs (AMD EPYC).", "r²SCAN DFPT permittivity and Born charges with their ground state (4 atoms, 400 k-points, 400-point k-mesh for the density and further k-points of its own for the field's response): 7 s on 4 vCPUs (AMD EPYC).", "pydefect, image-charge correction: 1 s on 4 vCPUs (AMD EPYC).", "HSE06 ΔSCF core-level binding energy from a ground state and a spin-polarised core-hole run (64 atoms, 3×3×3 k-mesh): 12 min on 32 vCPUs (AMD EPYC).", "r²SCAN single point (4 atoms, 432 k-points): 3 s on 4 vCPUs (AMD EPYC).", "r²SCAN ΔSCF core-level binding energy from a ground state and a spin-polarised core-hole run (64 atoms, 3×3×3 k-mesh): 88 s on 16 vCPUs (Intel Xeon).", "Together these used 6.7 vCPU-hours."]}}